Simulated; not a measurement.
{"formula": "As2S3", "space_group": "P2_1/c", "property": "the gap, split-off energies, and Rashba and valley splittings of an insulator", "method": {"name": "a study of the band edges with spin–orbit coupling, starting from the crystal as relaxed in r²SCAN+rVV10", "program": "dft", "settings": {"functional": "r2SCAN"}, "run_in": "r²SCAN with spin–orbit coupling", "as_run": ["The DFT code calculated the crystal again in r²SCAN with spin–orbit coupling, self-consistently and with no atom moved."], "in_general": "The DFT code finds the band edges self-consistently with spin–orbit coupling, on the ground state's structure. A Rashba or other linear coefficient is half the slope at which the spins' branches part, from where time reversal joins them. In r²SCAN, split-off energies lie typically 5% under the measurements in Carrier and Wei (arXiv:cond-mat/0403409). One giant Rashba splitting matches Sakano's photoemission (arXiv:1205.3005). The gaps are too narrow. The DFT code gives the levels and spins. Our own scripts take their differences and slopes, and take the crystal field out of a split-off energy by Hopfield's model."}, "notes": ["The DFT code calculated the crystal again in r²SCAN with spin–orbit coupling, self-consistently and with no atom moved.", "The crystal has an inversion, which with time reversal keeps every level twofold, so no band's spins are split."], "values": {"band_gap_with_spin–orbit_coupling_in_r²SCAN_in_eV": 2.1, "split-off_energy_of_the_valence_edge_in_r²SCAN_in_eV": null, "spin_splitting_at_the_valence_edge_in_r²SCAN_in_meV": 0, "linear_coefficient_of_the_valence_edge's_spin_splitting_in_r²SCAN_in_eV_Å": 0, "share_of_Rashba's_pattern_in_the_valence_edge's_spins_in_r²SCAN_in_%": 0, "share_of_the_valence_edge's_spins_on_one_axis_in_r²SCAN_in_%": null, "overall_share_of_the_valence_edge's_spins_on_one_axis_in_r²SCAN_in_%": null, "split-off_energy_of_the_conduction_edge_in_r²SCAN_in_eV": null, "spin_splitting_at_the_conduction_edge_in_r²SCAN_in_meV": 0, "linear_coefficient_of_the_conduction_edge's_spin_splitting_in_r²SCAN_in_eV_Å": 0, "share_of_Rashba's_pattern_in_the_conduction_edge's_spins_in_r²SCAN_in_%": 0, "share_of_the_conduction_edge's_spins_on_one_axis_in_r²SCAN_in_%": null, "overall_share_of_the_conduction_edge's_spins_on_one_axis_in_r²SCAN_in_%": null, "valley_splitting_of_the_valence_edge_in_r²SCAN_in_meV": 0}, "structure": {"cell": {"a": 4.28, "b": 9.634, "c": 12.196, "beta": 110.06}, "sites": [["As", "4e", 0.0988, 0.3074, 0.2342], ["As", "4e", 0.3759, 0.179, 0.0129], ["S", "4e", 0.0572, 0.706, 0.1224], ["S", "4e", 0.1669, 0.1027, 0.1516], ["S", "4e", 0.3868, 0.6222, 0.9006]], "relaxed_in": "r²SCAN+rVV10", "starting_structure": "a measured one from the Crystallography Open Database"}, "notes_on_the_results": {"notes": ["Band gap with the coupling: 2.10 eV, indirect, from a point near k = (0.46, 0, 0.01) to a point near k = (0.07, 0.28, −0.31), against 2.10 eV without it. Here k is in the reciprocal axes of the conventional cell.", "Without the coupling, neither edge is a threefold level that lies clear of the other bands, so no split-off energy is given."]}, "run_times": {"this_calculation": ["r²SCAN single point (20 atoms, 20 k-points): 15 s on 4 vCPUs (Intel Xeon).", "r²SCAN single point (20 atoms, 84 k-points): 9 s on 16 vCPUs (Intel Xeon).", "r²SCAN single point with band energies, 3 runs (20 atoms, 20 k-points): from 7 s (bands at 37 k-points) to 15 s (bands at 72 k-points) on 16 vCPUs, summing to 33 s.", "r²SCAN+SOC single point with band energies (20 atoms, 20 k-points, with a search for the band edges over many further k-points): 16 min on 16 vCPUs (AMD EPYC).", "Together these used 4.6 vCPU-hours."]}}